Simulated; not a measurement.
{"formula": "La2Cu3InGe4", "space_group": "P-4m2", "property": "relaxed structure and formation energy", "method": {"name": "r²SCAN", "program": "dft", "known_error": "On alloys and other crystals with few anions or none in our tests, it missed measured formation enthalpies by 0.05 eV per atom and volumes by 1.5% on average. Its competing phases and elements may have used any of our builds. Put on one zero, their energies agreed within 0.13 meV per atom in nine of ten, but about one magnetic run in fifty ended in another state."}, "notes": ["A learned potential took the relaxation's first steps, and DFT finished it. No distortion of lower symmetry was looked for, except any that an order of spins or orbitals brings, so the crystal may be unstable against one.", "The hull is built from a list of measured and predicted phases of these elements, in the same method. Most of those were relaxed by a learned potential and then loosely by DFT, which in a few left the potential's cell as it was.", "In our tests the cohesive energies of 22 transition metals missed by 0.4 eV per atom on average, and a compound carries its elements' errors in proportion.", "The states at the Fermi level are averaged over about 0.1 eV.", "A label such as Cu1 counts that element's sites, in the structure's order.", "The formation energy is relative to double hcp La, fcc Cu, tetragonal In and diamond Ge.", "Our list of phases has no other structure of this formula, so none was compared."], "structure": {"cell": {"a": 4.295, "c": 10.528}, "sites": [["La", "2g", 0, 0.5, 0.2638], ["Cu", "1a", 0, 0, 0], ["Cu", "2g", 0, 0.5, 0.6189], ["In", "1b", 0.5, 0.5, 0], ["Ge", "1c", 0.5, 0.5, 0.5], ["Ge", "1d", 0, 0, 0.5], ["Ge", "2g", 0, 0.5, 0.8473]], "relaxed_in": "r²SCAN", "before_relaxation": {"source": "a calculated one from the Alexandria database", "space_group": "P-4m2", "cell": {"a": 4.327, "c": 10.583}, "sites": [["La", "2g", 0, 0.5, 0.2643], ["Cu", "1a", 0, 0, 0], ["Cu", "2g", 0, 0.5, 0.6188], ["In", "1b", 0.5, 0.5, 0], ["Ge", "1c", 0.5, 0.5, 0.5], ["Ge", "1d", 0, 0, 0.5], ["Ge", "2g", 0, 0.5, 0.8462]]}}, "values": {"formation_energy_eV_per_atom": -0.531, "energy_above_hull_meV_per_atom": 41, "cohesive_energy_eV_per_atom": 4.28, "band_gap_eV": 0.0, "states_at_fermi_level_per_eV_per_atom": 0.16, "unenhanced_sommerfeld_coefficient_mJ_per_K2_per_mol_of_atoms": 0.37, "density_g_per_cm3": 7.47, "volume_Å3_per_atom": 19.42, "magnetic_order": "none", "dimensions_of_bonding": 3, "is_polar": false, "nearest_neighbours_Å": {"Cu–Ge": 2.4, "In–Ge": 2.68, "La–Ge": 3.25}, "neighbours": {"La": "8 Ge (4 at 3.25 and 4 at 3.29 Å), 6 Cu (4 at 3.28 and 2 at 3.51 Å) and 2 In at 3.51 Å", "Cu1": "4 Ge at 2.68 Å, 4 In at 3.04 Å and 4 La at 3.51 Å", "Cu2": "5 Ge (1 at 2.40 and 4 at 2.49 Å) and 4 La at 3.28 Å", "In": "4 Ge at 2.68 Å, 4 Cu at 3.04 Å and 4 La at 3.51 Å", "Ge1 and Ge2": "4 Cu at 2.49 Å, 4 Ge at 3.04 Å and 4 La at 3.29 Å", "Ge3": "3 Cu (1 at 2.40 and 2 at 2.68 Å), 2 In at 2.68 Å and 4 La at 3.25 Å"}, "shortest_distances_of_other_pairs_Å": {"Cu–Cu": 3.94}, "lowest_mixture_of_other_formulas": [{"formula": "LaCu2Ge2", "space_group": "I4/mmm", "share_of_atoms": 0.583, "formation_energy_eV_per_atom": -0.601, "structure_is_from": "the Materials Project"}, {"formula": "LaCuGe2", "space_group": "Cmcm", "share_of_atoms": 0.267, "formation_energy_eV_per_atom": -0.678, "structure_is_from": "the Materials Project"}, {"formula": "LaIn6", "space_group": "P4/nbm", "share_of_atoms": 0.117, "formation_energy_eV_per_atom": -0.353, "structure_is_by_analogy": true}, {"formula": "Ge", "share_of_atoms": 0.033}], "energy_above_that_mixture_meV_per_atom": 41}, "notes_on_the_results": {"notes": ["No lower state came from starting with parallel spins.", "It has no gap, as the valence and conduction bands overlap, by at least 0.44 eV."]}, "run_times": {"relaxation_and_ground_state": ["The learned potential PET-MAD, first guess at the structure, which DFT may not use (10 atoms): 12 s on 4 vCPUs (AMD EPYC).", "r²SCAN single point, 5 runs (10 atoms): from 19 s (192 k-points, light settings) to 39 s (432 k-points) on 4 vCPUs (Intel Xeon), summing to 2.4 min.", "r²SCAN relaxation (10 atoms, 196 k-points, 6 steps): 36 s on 4 vCPUs (Intel Xeon).", "r²SCAN relaxation (10 atoms, 432 k-points, 4 steps): 23 s on 16 vCPUs (Intel Xeon).", "r²SCAN single point with band energies, 2 runs (10 atoms, 256 k-points): 12 s (bands at 115 k-points) and 25 s (bands at 375 k-points) on 16 vCPUs (Intel Xeon).", "r²SCAN single point with band energies, 2 runs (10 atoms, 256 k-points): 21 s (bands at 38 k-points) and 30 s (bands at 13 k-points) on 4 vCPUs.", "Together these used 32 vCPU-minutes."]}}